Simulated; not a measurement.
{"formula": "Cs2NpBr6", "space_group": "Fm-3m", "property": "relaxed structure and formation energy", "method": {"name": "r²SCAN+rVV10", "program": "dft", "known_error": "On compounds of Pa to Cm in our tests, with or without rVV10, it missed over 50 measured formation enthalpies by 0.07 to 0.08 eV per atom and 147 volumes by 2.2% on average."}, "notes": ["A learned potential took the relaxation's first steps, and DFT finished it. No distortion of lower symmetry was looked for, except any that an order of spins or orbitals brings, so the crystal may be unstable against one.", "The hull is built from a list of measured and predicted phases of these elements, in the same method. Most of those were relaxed by a learned potential and then loosely by DFT, which in a few left the potential's cell as it was.", "In our tests the cohesive energies of Th to Cm missed by up to 1 eV per atom.", "The formation energy is relative to bcc Cs, α-Np and solid Br₂.", "A partly filled 5f shell has several states in r²SCAN, and a calculation can end in one that is up to 0.1 eV per atom above the lowest, with another gap and another ranking of the magnetic orders.", "The moments on neptunium are the spins alone, without the orbital moment, which opposes the spin and is usually as large or larger. The real moments on neptunium, and their order, may be quite different, or they may vanish.", "Neptunium has no stable isotope, so this crystal is radioactive.", "Its gap is called direct or indirect in the zone of the magnetic cell, which is twice as large as the crystal's primitive cell and folds its bands. r²SCAN puts the filled 5f levels of neptunium too high and the empty ones too low, so the real gap may be much wider than r²SCAN's, as it was by 1.5 to 2 eV in our tests of three dioxides.", "r²SCAN+rVV10 can choose the wrong magnetic order, or give one to a crystal that really has none."], "structure": {"cell": {"a": 10.974}, "sites": [["Cs", "8c", 0.25, 0.25, 0.25], ["Np", "4a", 0, 0, 0], ["Br", "24e", 0.2512, 0, 0]], "relaxed_in": "r²SCAN+rVV10", "before_relaxation": {"source": "a calculated one from the Open Quantum Materials Database", "space_group": "Fm-3m", "cell": {"a": 11.327}, "sites": [["Cs", "8c", 0.25, 0.25, 0.25], ["Np", "4a", 0, 0, 0], ["Br", "24e", 0.2452, 0, 0]]}}, "values": {"formation_energy_eV_per_atom": -1.94, "energy_above_hull_meV_per_atom": 0, "cohesive_energy_eV_per_atom": 3.65, "band_gap_eV": 1.73, "gap_is_direct": true, "least_direct_gap_eV": 1.73, "density_g_per_cm3": 4.94, "volume_Å3_per_atom": 36.71, "magnetic_order": "antiferromagnetic", "kind_of_order_is_decided_in_this_method": true, "net_moment_μB_per_formula_unit": 0.0, "dimensions_of_bonding": 3, "is_polar": false, "nearest_neighbours_Å": {"Np–Br": 2.76, "Cs–Br": 3.88}, "neighbours": {"Cs": "12 Br at 3.88 Å [CsBr₁₂ cuboctahedron]", "Np": "6 Br at 2.76 Å [NpBr₆ octahedron]", "Br": "1 Np at 2.76 Å and 4 Cs at 3.88 Å"}, "lowest_mixture_of_other_formulas": [{"formula": "Cs2NpBr5", "space_group": "Pnma", "share_of_atoms": 0.667, "formation_energy_eV_per_atom": -2.046, "structure_is_by_analogy": true}, {"formula": "CsNpBr6", "space_group": "R-3m", "share_of_atoms": 0.222, "formation_energy_eV_per_atom": -1.544, "structure_is_from": "OQMD"}, {"formula": "CsBr3", "space_group": "Pnma", "share_of_atoms": 0.111, "formation_energy_eV_per_atom": -1.102, "structure_is_from": "the Materials Project"}], "energy_above_that_mixture_meV_per_atom": -111}, "measured": ["Measured at an unlisted temperature: a = 11.082 Å (Magette and Fuger, Inorganic and Nuclear Chemistry Letters 13, 529, 1977; COD 4344507). The relaxed volume is 2.9% smaller. Only the cell is compared, since that entry's coordinates are uncertain.", "Measured: formation enthalpy -1682 kJ/mol (298.15 K, selected value of the NEA critical review).", "Measured: formation enthalpy -1682.3 kJ/mol, or -1.9373 eV/atom (298.15 K)."], "notes_on_the_results": {"notes": ["No other structure of this formula was found to lie lower.", "The relaxed crystal is itself among the listed phases, and the Materials Project or the COD lists a sample in its space group.", "The spins lie 7.8 Å or more apart and hardly couple, so they would be paramagnetic at all but the lowest temperatures.", "Its bands and formation energy have no values with spin–orbit coupling, since the further runs for that didn't find the crystal's gap again, even without the coupling. In r²SCAN+rVV10 their gaps are 1.55 eV with it and none without it, on their own k-mesh."]}, "run_times": {"relaxation_and_ground_state": ["The learned potential PET-OMat, first guess at the structure, which DFT may not use (9 atoms): 10 s on 4 vCPUs (Intel Xeon).", "r²SCAN+rVV10 single point, 6 runs: from 12 s (9 atoms, 16 k-points, light settings) to 56 s (18 atoms, 16 k-points, spin-polarised, light settings) on 4 vCPUs, summing to 3.1 min.", "r²SCAN+rVV10 relaxation (9 atoms, 3×3×3 k-mesh, spin-polarised, 8 steps): 3.0 min on 4 vCPUs (Intel Xeon).", "r²SCAN+rVV10 relaxation, 3 runs (spin-polarised, 2 steps): from 11 s (9 atoms, 128 k-points) to 51 s (18 atoms, 64 k-points) on 16 vCPUs, summing to 89 s.", "r²SCAN+rVV10 single point with band energies, 3 runs (18 atoms, spin-polarised): from 37 s (8 k-points, bands at 12 k-points) to 48 s (64 k-points, bands at 29 k-points) on 16 vCPUs (Intel Xeon), summing to 2.1 min.", "r²SCAN+rVV10+SOC single point with band energies, 2 runs (18 atoms, 8 k-points): 3.0 min (bands at 12 k-points) and 9.5 min (with a search for the band edges over many further k-points) on 16 vCPUs (Intel Xeon).", "Together these used 4.7 vCPU-hours."]}}